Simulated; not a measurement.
{"formula": "PbClF", "space_group": "P4/nmm", "property": "large polarons", "method": {"name": "r²SCAN, by Fröhlich's model and Feynman's solution of it, from the band masses, the Born charges and the vibrations at Γ", "program": "dft", "known_error": "In our tests on six simple semiconductors and halides, the electrons' coupling lay within 20% of the value that follows from measurements in five (listed by Devreese, arXiv:cond-mat/0004497) and was half of it in CuCl (whose measured phonon we took from memory), and holes, edges of d or f bands and compounds of Pb, Bi or Po weren't tested."}, "notes": ["Spin–orbit coupling is left out. Where an edge is made of the levels of Pb, other than s levels, it can change that carrier's mass severalfold, and the other values change with the mass.", "Masses are in electron masses, at the polar phonons' energy from each band edge, and α is the Fröhlich coupling. The model leaves out short-range forces, which can trap a carrier whatever its α.", "Here k is in the reciprocal vectors of the cell that is given.", "The remaining notes are on the crystal's structure and ground state.", "Without spin–orbit coupling, the gap in r²SCAN of a halide of Tl or Pb is typically about 10% too narrow.", "With spin–orbit coupling a gap in r²SCAN is usually too narrow, so it needn't be nearer the real one than the gap without."], "values": {"electron_frohlich_coupling": 2.98, "electron_polaron_binding_meV": 95, "electron_polaron_mass_m_e": 0.84, "hole_frohlich_coupling": null, "hole_polaron_binding_meV": null, "hole_polaron_mass_m_e": null, "mean_longitudinal_polar_phonon_meV": 31}, "structure": {"origin_choice": 2, "cell": {"a": 4.108, "c": 7.262}, "sites": [["Pb", "2c", 0.25, 0.25, 0.2043], ["Cl", "2c", 0.25, 0.25, 0.6502], ["F", "2a", 0.75, 0.25, 0]], "relaxed_in": "r²SCAN", "starting_structure": "a measured one from the Crystallography Open Database"}, "ground_state": {"method": "r²SCAN", "program": "dft", "energy_above_hull_meV_per_atom": 0, "magnetic_order": "none"}, "notes_on_the_results": {"notes": ["ε∞ is 4.28 and ε₀ is 44.8, and 1/ε∞ − 1/ε₀, as a mean over directions, is 0.210. The longitudinal polar modes that screen most lie between 20 and 42 meV.", "Electrons, at Z: the conductivity mass is 0.44, and α uses ⟨√m⟩² = 0.45. Summed over the polar modes, α is 2.98, and with a mean phonon of 31 meV the length √(ħ/2mω) is 16.6 Å. The polaron is bound by 95.5 meV, and its mass is 0.84.", "Holes, at Z: the conductivity mass is 1.5, and α uses ⟨√m⟩² = 1.5. Summed over the polar modes, α is 5.54, and with a mean phonon of 31 meV the length √(ħ/2mω) is 9.0 Å. The polaron is bound by 188 meV, and its mass is 8.2. The polaron's binding and mass are unsure, since so strongly coupled a carrier may well trap itself and hop, which a large polaron's model doesn't describe. None of these numbers for the holes counts as a value, since in r²SCAN another valley at a point near k = (0.41, 0, 0.5), or a flat stretch of the band, lies within 0.05 eV of their edge, and the model leaves that out."]}, "run_times": {"this_property": ["r²SCAN DFPT Γ-point phonons, permittivity and Born charges with their ground state (6 atoms, 72 k-points, further k-points of its own for the field's response): 24 s on 4 vCPUs (AMD EPYC).", "r²SCAN DFPT Γ-point phonons with their ground state (6 atoms, 294 k-points): 18 s on 16 vCPUs (AMD EPYC).", "r²SCAN single point with band energies, 3 runs (6 atoms, 72 k-points): from 5 s (bands at 7 k-points) to 8 s (bands at 49 k-points) on 4 vCPUs (AMD EPYC), summing to 19 s.", "Together these used 7.7 vCPU-minutes."]}}